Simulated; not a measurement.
{"formula": "ZrFe4Ga8", "space_group": "I4/mmm", "property": "electric field gradients and quadrupole couplings", "method": {"name": "r²SCAN", "program": "dft", "known_error": "In our tests on 74 crystals, none a known magnet or with a U, 83 quadrupole couplings lay typically 10% from the measured ones, but small ones can be far off, and in four salts with nearly degenerate d orbitals Fe's Mössbauer splittings were mostly 1.6 to 3 times too large."}, "notes": ["The gradients are for atoms at rest. Vzz is the tensor's principal value of largest size. A coupling is the size of eQVzz/h, for the isotope's tabulated quadrupole moment Q (Stone, IAEA, INDC(NDS)-0833, 2021). A site's number counts its element's sites in the structure's order.", "The remaining notes are on the crystal's structure and ground state.", "r²SCAN puts the magnetic metals Cr, Fe and Co too low in energy beside many of their compounds, so one that has been made can seem unstable, most of all where that element is among its competing phases.", "r²SCAN can give a metal moments that are too large, or that the real one lacks, and can choose the wrong order."], "caution": "Some of these results are doubtful; see the notes after them.", "values": {"sites": {"Zr": {"Vzz_1e21_V_per_m2": 2.3, "asymmetry": 0.55, "isotope": "91Zr", "quadrupole_coupling_size_MHz": 9.78, "highest_NQR_line_MHz": 2.78}, "Fe": {"Vzz_1e21_V_per_m2": -2.31, "asymmetry": 0.98}, "Ga1": {"Vzz_1e21_V_per_m2": -8.03, "asymmetry": 0.35, "isotope": "69Ga", "quadrupole_coupling_size_MHz": 33.2, "highest_NQR_line_MHz": 16.9}, "Ga2": {"Vzz_1e21_V_per_m2": 10.2, "asymmetry": 0.53, "Vzz_axis": "at right angles to c", "isotope": "69Ga", "quadrupole_coupling_size_MHz": 42.3, "highest_NQR_line_MHz": 22.1}}}, "structure": {"cell": {"a": 8.588, "c": 5.048}, "sites": [["Zr", "2a", 0, 0, 0], ["Fe", "8f", 0.25, 0.25, 0.25], ["Ga", "8i", 0.3382, 0, 0], ["Ga", "8j", 0.2827, 0.5, 0]], "relaxed_in": "r²SCAN", "starting_structure": "a guess, made by putting other elements into another crystal's structure, and relaxing or resizing it with learned potentials"}, "ground_state": {"method": "r²SCAN", "program": "dft", "energy_above_hull_meV_per_atom": 51, "magnetic_order": "antiferromagnetic", "kind_of_order_is_decided_in_this_method": false}, "notes_on_the_results": {"notes": ["By Löwdin's projections, Ga1's p orbital along the axis of Vzz holds 0.88 electrons, and the two across it 0.69 each on average; Ga2's p orbital along the axis of Vzz holds 0.65 electrons, and the two across it 0.86 each on average. These counts move charge from anions to cations, so they compare only between sites with like neighbours, and to about 0.03 electron. In our tests such counts followed large changes of a gradient, but not always those of about 10%.", "At Zr and Fe, a coarser mesh of k-points may change the gradient by up to a quarter, or by 0.04 × 10²¹ V/m² where it is small.", "The gradients are those of the magnetic state, whose order, uneven filling of the orbitals or slight distortion can give a site a gradient or an asymmetry that the structure's symmetry forbids. Where it makes a site's atoms differ, the largest is given. Vzz runs from −8.03 to +7.39 at Ga1 and from +8.1 to +10.2 at Ga2. An NQR line leaves out the hyperfine field of that order, which would split it.", "Where the asymmetry is near 1, Vzz's sign and axis say little.", "The remaining notes are on the crystal's structure and ground state.", "The magnetic order is undecided, since the lowest states are too close to rank with confidence.", "In its magnetic order, a distortion strains the crystal by up to 0.7% and shifts atoms by up to 0.04 Å, which is averaged out in the structure that is given."]}, "run_times": {"this_property": ["r²SCAN single point with electric field gradients, 2 runs (26 atoms, spin-polarised): 38 s (160 k-points) and 40 s (270 k-points) on 16 vCPUs (AMD EPYC).", "r²SCAN single point (26 atoms, 250 k-points, spin-polarised): 66 s on 16 vCPUs (AMD EPYC).", "Together these used 38 vCPU-minutes."]}}